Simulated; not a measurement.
{"formula": "Cu2ZnAlS4", "space_group": "I-42m", "property": "electric field gradients and quadrupole couplings", "method": {"name": "r²SCAN", "program": "dft", "known_error": "In our tests on 74 crystals, none a known magnet or with a U, 83 quadrupole couplings lay typically 10% from the measured ones, but small ones can be far off, and in four salts with nearly degenerate d orbitals Fe's Mössbauer splittings were mostly 1.6 to 3 times too large."}, "notes": ["The gradients are for atoms at rest. Vzz is the tensor's principal value of largest size. A coupling is the size of eQVzz/h, for the isotope's tabulated quadrupole moment Q (Stone, IAEA, INDC(NDS)-0833, 2021).", "The gradients are those of the magnetic state, whose order, uneven filling of the orbitals or slight distortion can give a site a gradient or an asymmetry that the structure's symmetry forbids. Where it makes a site's atoms differ, the largest is given. An NQR line leaves out the hyperfine field of that order, which would split it."], "caution": "Some of these results are doubtful; see the notes after them.", "values": {"sites": {"Cu": {"Vzz_1e21_V_per_m2": 1.6, "asymmetry": 0.0, "Vzz_axis": "along c", "isotope": "63Cu", "quadrupole_coupling_size_MHz": 8.49, "highest_NQR_line_MHz": 4.25}, "Zn": {"Vzz_1e21_V_per_m2": 0.69, "asymmetry": 0.0, "isotope": "67Zn", "quadrupole_coupling_size_MHz": 2.02, "highest_NQR_line_MHz": 0.606}, "Al": {"Vzz_1e21_V_per_m2": -0.18, "asymmetry": 0.0, "isotope": "27Al", "quadrupole_coupling_size_MHz": 0.65, "highest_NQR_line_MHz": 0.195}, "S": {"Vzz_1e21_V_per_m2": 1.74, "asymmetry": 0.27, "isotope": "33S", "quadrupole_coupling_size_MHz": 2.92, "highest_NQR_line_MHz": 1.48}}}, "structure": {"cell": {"a": 5.24, "c": 10.766}, "sites": [["Cu", "4d", 0, 0.5, 0.25], ["Zn", "2a", 0, 0, 0], ["Al", "2b", 0, 0, 0.5], ["S", "8i", 0.2449, 0.2449, 0.3741]], "relaxed_in": "r²SCAN", "starting_structure": "a calculated one from the Alexandria database"}, "ground_state": {"method": "r²SCAN", "program": "dft", "energy_above_hull_meV_per_atom": 17, "magnetic_order": "antiferromagnetic", "kind_of_order_is_decided_in_this_method": false}, "notes_on_the_results": {"notes": ["At Cu, a coarser mesh of k-points changes the gradient by 7%.", "By Löwdin's projections, Cu's d orbitals hold 9.68 electrons, and dxy + dx²−y² − (dxz + dyz)/2 − dz² is +0.07, with z along the axis of Vzz. These counts move charge from anions to cations, so they compare only between sites with like neighbours, and to about 0.03 electron. A positive imbalance makes Vzz more positive, but uneven p orbitals, which aren't counted, often outweigh it.", "At Zn, Al and S, a coarser mesh of k-points may change the gradient by up to a quarter, or by 0.04 × 10²¹ V/m² where it is small.", "The remaining notes are on the crystal's structure and ground state.", "The magnetic order is undecided, since the lowest states are too close to rank with confidence. Only some starts reach its moments, and DFT often gives such a metal moments that the real one lacks, so this one's may not be real."]}, "run_times": {"this_property": ["r²SCAN single point with electric field gradients, 2 runs (16 atoms, spin-polarised): 23 s (294 k-points) and 29 s (648 k-points) on 16 vCPUs (AMD EPYC).", "r²SCAN single point (16 atoms, 300 k-points, spin-polarised): 24 s on 16 vCPUs (AMD EPYC).", "Together these used 20 vCPU-minutes."]}}